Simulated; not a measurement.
{"formula": "DyCu4Au", "space_group": "F-43m", "property": "surface energy and work function", "of": {"face": "(1 1 1)", "terminations": ["3 Cu, with Au at 1.52 Å beneath it as cut", "Dy, with Cu at 0.52 Å beneath it as cut"]}, "method": {"name": "r²SCAN on a slab", "program": "our DFT code", "known_error": "In our r²SCAN tests, work functions were 0.2 eV too low on average and up to 0.7 (37 faces of 16 crystals), and five elements' mean surface energies within 21% of measurement; compounds' are untested."}, "notes": ["The surface stress is rough: in our test on one face of a metal, it went from 0.8 to 1.9 N/m with the mesh and the thickness.", "The cut breaks 27.9 Dy–Cu (2.92 Å), 13.9 Cu–Au (2.92 Å), 13.9 Cu–Cu (2.51 Å) and 4.6 Dy–Au (3.05 Å) bonds per nm², for the two new faces together.", "The slab's two sides differ, so its energy and stress are their means, and any pair of numbers is in the order of the terminations.", "The slab is bare and stoichiometric. A learned potential (PET-OMat) chose its cut and starting positions, from which r²SCAN relaxed it, with its middle held. A reconstruction may have been missed, and no other thickness was tried.", "The values leave out spin–orbit coupling.", "The remaining notes are on the crystal's structure and ground state.", "Dy is calculated as trivalent, with its 4f electrons held in the core, so their moment and levels are left out. Its PAW file is pslibrary's, regenerated with an added f projector that was set by agreement with VASP.", "The ground state's values with spin–orbit coupling are our DFT code's without it, plus the changes that VASP finds in r²SCAN, since our DFT code can't add it with our PAW files that hold 4f electrons in the core."], "structure": {"cell": {"a": 7.049}, "sites": [["Dy", "4a", 0, 0, 0], ["Cu", "16e", 0.6241, 0.6241, 0.6241], ["Au", "4c", 0.25, 0.25, 0.25]], "relaxed_in": "r²SCAN", "starting_structure": "a calculated one from the Open Quantum Materials Database", "slab": {"atoms": 24, "thickness_A": 16.3, "surface_cell": {"a": 4.98, "b": 4.98, "gamma": 120.0}}}, "values": {"mean_surface_energy_J_per_m2": 1.53, "work_function_eV": [4.25, 3.06], "mean_tensile_surface_stress_averaged_over_directions_N_per_m": 1.8, "outer_atoms_move_out_from_slab_middle_A": [{"Cu": -0.09}, {"Dy": -0.07}]}, "ground_state": {"method": "r²SCAN", "program": "our DFT code", "energy_above_hull_meV_per_atom": 0, "magnetic_order_without_4f_moments": "none"}, "notes_on_the_results": {"notes": ["Another cut of this face gives 1.53 J/m², as the mean of its two sides."]}, "run_times": {"this_property": ["The learned potential PET-OMat, first guess at the structure, which DFT may not use (6 atoms): 11 s on 4 vCPUs (Intel Xeon).", "The learned potential PET-OMat, screening and relaxations of candidate slabs, 3 runs (at most 112 atoms): from 38 s (1 face) to 2.9 min (7 faces) on 16 vCPUs (AMD EPYC), summing to 4.5 min.", "Our DFT code, r²SCAN relaxation in a fixed cell, 7 runs (cell with vacuum): from 18 s (24 atoms, 64 k-points, 4 steps) to 96 s (48 atoms, 32 k-points, 4 steps) on 16 vCPUs (AMD EPYC), summing to 5.8 min.", "Our DFT code, r²SCAN single point, 9 runs: from 24 s (24 atoms, 121 k-points, cell with vacuum) to 90 s (48 atoms, 66 k-points, cell with vacuum) on 16 vCPUs, summing to 8.1 min.", "Our DFT code, r²SCAN single point, 3 runs (6 atoms): from 64 s (1,936 k-points) to 3.4 min (2,288 k-points) on 4 vCPUs (AMD EPYC), summing to 6.4 min.", "Together these used 5.3 vCPU-hours.", "These runs were for 7 cuts of its faces together."]}}